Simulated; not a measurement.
{"formula": "ScIn2Ga", "space_group": "P4/mmm", "property": "relaxed structure and formation energy", "method": {"name": "r²SCAN", "program": "dft", "known_error": "On alloys and other crystals with few anions or none in our tests, it missed measured formation enthalpies by 0.05 eV per atom and volumes by 1.5% on average. Its competing phases and elements may have used any of our builds. Put on one zero, their energies agreed within 0.13 meV per atom in nine of ten, but about one magnetic run in fifty ended in another state."}, "notes": ["A learned potential took the relaxation's first steps, and DFT finished it. No distortion of lower symmetry was looked for, except any that an order of spins or orbitals brings, so the crystal may be unstable against one.", "The hull is built from a list of measured and predicted phases of these elements, in the same method. Most of those were relaxed by a learned potential and then loosely by DFT, which in a few left the potential's cell as it was.", "In our tests the cohesive energies of 22 transition metals missed by 0.4 eV per atom on average, and a compound carries its elements' errors in proportion.", "The states at the Fermi level are averaged over about 0.1 eV.", "The formation energy is relative to hcp Sc (ferromagnetic in r²SCAN, unlike the real metal; the moments lower that metal by about 40 meV per Sc atom), tetragonal In and α-Ga.", "Our list of phases has no other structure of this formula, so none was compared."], "structure": {"cell": {"a": 4.321, "c": 4.462}, "sites": [["Sc", "1a", 0, 0, 0], ["In", "2e", 0, 0.5, 0.5], ["Ga", "1c", 0.5, 0.5, 0]], "relaxed_in": "r²SCAN", "before_relaxation": {"source": "a calculated one from the Alexandria database", "space_group": "P4/mmm", "cell": {"a": 4.363, "c": 4.504}, "sites": [["Sc", "1a", 0, 0, 0], ["In", "2e", 0, 0.5, 0.5], ["Ga", "1c", 0.5, 0.5, 0]]}}, "values": {"formation_energy_eV_per_atom": -0.398, "energy_above_hull_meV_per_atom": 39, "cohesive_energy_eV_per_atom": 3.31, "band_gap_eV": 0.0, "states_at_fermi_level_per_eV_per_atom": 0.45, "unenhanced_sommerfeld_coefficient_mJ_per_K2_per_mol_of_atoms": 1.06, "density_g_per_cm3": 6.86, "volume_Å3_per_atom": 20.83, "magnetic_order": "none", "dimensions_of_bonding": 3, "is_polar": false, "nearest_neighbours_Å": {"In–In": 3.06, "Sc–Ga": 3.06}, "neighbours": {"Sc": "4 Ga at 3.06 Å and 8 In at 3.11 Å [cuboctahedron]", "In": "4 In at 3.06 Å, 4 Sc at 3.11 Å and 4 Ga at 3.11 Å [cuboctahedron]", "Ga": "4 Sc at 3.06 Å and 8 In at 3.11 Å [cuboctahedron]"}, "lowest_mixture_of_other_formulas": [{"formula": "ScIn4", "space_group": "Im-3m", "share_of_atoms": 0.625, "formation_energy_eV_per_atom": -0.324, "structure_is_from": "our own calculations"}, {"formula": "ScGa2", "space_group": "Imma", "share_of_atoms": 0.375, "formation_energy_eV_per_atom": -0.624, "structure_is_from": "the Materials Project"}], "energy_above_that_mixture_meV_per_atom": 39}, "notes_on_the_results": {"notes": ["No lower state came from starting with parallel or opposed spins."]}, "run_times": {"relaxation_and_ground_state": ["The learned potential PET-MAD, first guess at the structure, which DFT may not use (4 atoms): 14 s on 4 vCPUs (AMD EPYC).", "r²SCAN single point, 12 runs: from 4 s (4 atoms, 400 k-points, light settings) to 11 s (8 atoms, 180 k-points, spin-polarised, light settings) on 4 vCPUs (AMD EPYC), summing to 81 s.", "r²SCAN relaxation (4 atoms, 432 k-points, 5 steps): 11 s on 4 vCPUs (AMD EPYC).", "r²SCAN relaxation (4 atoms, 2,420 k-points, 5 steps): 8 s on 16 vCPUs (AMD EPYC).", "r²SCAN single point with band energies (4 atoms, 588 k-points, bands at 249 k-points): 8 s on 4 vCPUs (AMD EPYC).", "Together these used 9.7 vCPU-minutes."]}}